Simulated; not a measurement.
{"title": "Selective deposition: the packing of a layer of AcOH [acetic acid] on bare Mo(110)", "series": [{"series": "Selective deposition: a layer of AcOH [acetic acid] on each surface", "what_changes": "the surface"}, {"series": "Selective deposition: a layer of each inhibitor on bare Mo(110)", "what_changes": "the inhibitor"}], "layer": "a layer of C₂H₃O and O from AcOH, held by C–Mo and O–Mo bonds", "equation": "AcOH → C₂H₃O* + O* + ½ H₂", "notation": "A star marks what is bound to the surface. The bonds to the face that are named or listed are only those of each molecule's largest fragment.", "method": {"slab": "The slab was cut from the bulk crystal, with 4 atomic layers. The lowest 2 are held at the bulk's places. Its pattern was then repeated in a wider cell. For this record DFT relaxed all but the 44 held atoms of the slab's 88 (Mo₈₈), in a periodic cell of 12.96 by 13.34 Å at 117° (1.54 nm²) that is 25 Å high.", "dft": "Plane-wave PAW DFT, with a cutoff of 540 eV (around which the plane waves fade out), a 2×2 mesh of k-points shifted from Γ by 0.5 and 0.5 of a step, Gaussian smearing of 0.2 eV and a dipole correction. Each gas is one molecule in a box, at the same cutoff. Structures were converged on r²SCAN+rVV10's own forces, nearly always to 0.04 eV/Å, and to 0.1 unless a doubt says otherwise, by our optimiser, in which a learned potential only chooses the next point. Each energy is then a single point with a search for lower electronic states, magnetic ones included. The values in optB88-vdW, rev-vdW-DF2 and RPBE are such single points on r²SCAN+rVV10's structures, and not those methods' own minima or saddles. RPBE has no dispersion term, so can put a state that dispersion binds, as it does a large adsorbed molecule, far too high.", "form": "Its form is the product of a first reaction on the clean face: scission of its O–H bond, in whose relaxed product other bonds changed too (C–O parted). Our rule on r²SCAN+rVV10's rates picked it as the likeliest to last, of the forms that were calculated. The hydrogen that it leaves on the face is taken to go as H₂, with no barrier calculated. The fragment may well go on to lose more, which this layer leaves out.", "search": "Molecules were added one at a time, from 693 starts in all, which the potential PET-MAD (PET-MAD-S 1.6, learned from r²SCAN without spin), with D3(BJ) added, relaxed and ranked. The molecules could change their sites, and evenly spaced starts were tried too. The best were also annealed from 450 K with a second learned potential. At each listed coverage DFT took a few steps from the best few of each search, and relaxed the lowest. A lower packing may exist.", "lower_forms": "In r²SCAN+rVV10, the search for a precursor's reactions on this layer found the layer with a hole 0.14 eV lower. In r²SCAN+rVV10, a start from the packing of an inhibitor with other tails found the cell with 2 molecules 0.08 eV lower, the cell with 5 molecules 0.34 eV lower, the cell with 6 molecules 0.33 eV lower and the cell with 7 molecules 0.19 eV lower. DFT relaxed each such form, in which molecules or protons have moved, and perhaps some of the face's own atoms and bonds. The energies below are the lowest forms', but the structures, their other properties and the run times are the first search's. The energy of taking one molecule from the full layer, or of filling its hole, doesn't use that other inhibitor's packing. RPBE wasn't run on all those forms, so some energies lack it."}, "known_errors": ["This method's transition states missed our check against measurements: r²SCAN+rVV10 put 18 of 19, mostly of small molecules on silicon and metals, lower against the gas than experiments do, and was off by 0.38 eV on average (76% of their mean size, or 3.7 decades in a rate at 250 °C), and rev-vdW-DF2 by 0.30 eV (59%). A second check judged r²SCAN+rVV10's mean errors by pass marks that we fixed beforehand. Its measurements are mostly of small molecules, and its desorptions mostly of weakly bound ones, near 200 K. The 55 free-energy barriers to desorption from metals were 22% off, mostly too high, which passes, but is no better than guessing one value for all (rev-vdW-DF2 was 30% off, mostly too low, and misses). Without Au and Ag r²SCAN+rVV10's error is 32%, which would miss. The 31 on bare oxides and graphite were 18% off, which passes (rev-vdW-DF2 was 29% off, and misses). The 20 prefactors of desorption were 1.5 decades off, mostly too high, which only just passes, but is no better than guessing one value for all. The 16 free-energy barriers to a first reaction on metals were 26% off, mostly too low, which misses (rev-vdW-DF2 was 26% off, mostly too low, and misses). The 14 free-energy barriers to a layer's decomposition on metals were 51% off, mostly too high, which misses, and is no better than guessing one value for all (rev-vdW-DF2 was 50% off, and misses). The worst was four times too high, in a perfect layer that left its fragments no free site, and 3 more layers gave no value. The 10 chances that a precursor reacts at a collision were 4.2 decades off, too high in 8, which misses, and is no better than guessing one value for all (rev-vdW-DF2 was 4.0 decades off, too high in 8, and misses). About half of those references are our estimates from the dose that saturates a face, whereas the calculation is for its best site. The 12 chances that H₂ or CH₄ reacts at a collision with a metal were 1.6 decades off, too high in 12, which passes (rev-vdW-DF2 was 1.0 decades off, too high in 10, and passes). The 43 full layers' densities were 27% off, which misses. On metals the outcome was right for 42 of 43 molecules that react on heating, and 18 of 27 that leave whole, which misses. Another 5 of its slowest cases hadn't ended. No rate was checked for a precursor of Mo, Ru or Hf, on a native oxide, or for any precursor on a layer.", "Of 30 random early layers that were searched again, twice as hard and from another seed, 28 (nine on conductors) were compared in r²SCAN+rVV10, as the other two had since been given another form. The full layer's count changed in 10 (36%), by one molecule in seven and by two in three, so its density is rough. At the same coverage the mean energy of adding moved by 0.05 eV on average (4% of its mean size), either way. The first molecule's moved by over 0.1 eV in five, and by 0.69 eV (32%) at most.", "Every molecule takes one form, that of the first on the clean face, and counts only if it lies about as close to the face as that. Later reactions, such as further bonds to the face or cross-links, are left out, as are the barriers to adding each molecule. The cell holds a whole number of molecules, so the density comes in steps of 0.65 per nm². A real layer has disorder and gaps that so small a cell can't show.", "Energies are electronic ones, extrapolated to no smearing, with no zero-point, thermal or entropy terms and no spin–orbit coupling. They hold for this slab and coverage, and the slab's size wasn't varied for this case.", "These are calculated steps on ideal slabs, and no forecast of whether or where a film grows, even where the methods agree. A rule that we built on such steps called 22 of 50 published cases of selective deposition rightly (44%), where always saying “no selectivity” gets 25."], "doubts": ["Some of these results are doubtful; see the notes after them."], "coverages": {"about": "An energy of adding is the equation's, for each molecule that was added since the row before, and is negative where that is favourable. Heights are those of each molecule's top atom above the clean face's four highest heavy atoms. The hidden share and the widest opening (a circle's diameter) are of the molecules' van der Waals spheres, seen from straight above. The spacing is the mean distance to the nearest molecule's foot. Charges are Bader's, for each molecule's largest fragment. All but the energies are r²SCAN+rVV10's.", "in_order": [{"molecules": 0, "per_nm2": 0.0, "dipole_e_Å": 0.1, "work_function_eV": 4.76}, {"molecules": 1, "per_nm2": 0.7, "energy_of_adding_eV": {"r²SCAN+rVV10": -3.98, "rev-vdW-DF2": -3.7, "optB88-vdW": -3.73, "RPBE": -2.46}, "bonds_to_the_face": {"C–Mo": {"for_each_molecule": 3.0, "mean_Å": 2.26}, "O–Mo": {"for_each_molecule": 3.0, "mean_Å": 2.22}}, "heights_Å": [3.5], "spacing_Å": 13.0, "hidden_share": 0.15, "widest_opening_Å": 9.5, "charge_e": -1.17, "dipole_e_Å": 0.32, "work_function_eV": 4.5}, {"molecules": 2, "per_nm2": 1.3, "bonds_to_the_face": {"C–Mo": {"for_each_molecule": 3.0, "mean_Å": 2.27}, "O–Mo": {"for_each_molecule": 3.0, "mean_Å": 2.23}}, "heights_Å": [3.5, 3.5], "spacing_Å": 5.4, "hidden_share": 0.3, "widest_opening_Å": 6.0, "charge_e": -1.19, "dipole_e_Å": 0.5, "work_function_eV": 4.27}, {"molecules": 3, "per_nm2": 2.0, "bonds_to_the_face": {"C–Mo": {"for_each_molecule": 3.0, "mean_Å": 2.26}, "O–Mo": {"for_each_molecule": 3.0, "mean_Å": 2.23}}, "heights_Å": [3.5, 3.5, 3.6], "spacing_Å": 5.3, "hidden_share": 0.46, "widest_opening_Å": 4.2, "charge_e": -1.18, "dipole_e_Å": 0.66, "work_function_eV": 4.07}, {"molecules": 4, "per_nm2": 2.6, "bonds_to_the_face": {"C–Mo": {"for_each_molecule": 3.0, "mean_Å": 2.27}, "O–Mo": {"for_each_molecule": 3.0, "mean_Å": 2.24}}, "heights_Å": [3.5, 3.5, 3.6, 3.6], "spacing_Å": 5.2, "hidden_share": 0.6, "widest_opening_Å": 2.8, "charge_e": -1.15, "dipole_e_Å": 0.75, "work_function_eV": 3.96}, {"molecules": 5, "per_nm2": 3.3, "bonds_to_the_face": {"C–Mo": {"for_each_molecule": 3.0, "mean_Å": 2.27}, "O–Mo": {"for_each_molecule": 2.8, "mean_Å": 2.22}}, "heights_Å": [3.5, 3.5, 3.6, 3.7, 3.8], "spacing_Å": 4.4, "hidden_share": 0.74, "widest_opening_Å": 1.8, "charge_e": -1.11, "dipole_e_Å": 0.7, "work_function_eV": 4.01}, {"molecules": 6, "per_nm2": 3.9, "is": "the full layer", "bonds_to_the_face": {"C–Mo": {"for_each_molecule": 2.8, "mean_Å": 2.27}, "O–Mo": {"for_each_molecule": 2.7, "mean_Å": 2.21}}, "heights_Å": [3.4, 3.7, 3.7, 3.7, 3.8, 3.8], "spacing_Å": 3.4, "hidden_share": 0.85, "widest_opening_Å": 1.7, "charge_e": -1.07, "dipole_e_Å": 0.75, "work_function_eV": 3.94}, {"molecules": 7, "per_nm2": 4.6, "is": "one more than the full layer", "bonds_to_the_face": {"C–Mo": {"for_each_molecule": 2.9, "mean_Å": 2.3}, "O–Mo": {"for_each_molecule": 2.1, "mean_Å": 2.16}}, "heights_Å": [3.6, 3.7, 3.7, 3.7, 3.7, 3.8, 3.9], "spacing_Å": 3.1, "hidden_share": 0.91, "widest_opening_Å": 1.7, "charge_e": -0.94, "dipole_e_Å": 0.62, "work_function_eV": 4.09}]}, "full_layer": {"criterion": "By our own criterion the layer is full once further molecules would each gain over 1.7 eV less than the first, on average. That is, roughly and within bounds of our own, how much more weakly a molecule could bind and still be taken up and stay at 200 °C.", "molecules": 6, "per_nm2": 3.9, "count_by_each_method_among_the_listed_coverages": {"r²SCAN+rVV10": 6, "rev-vdW-DF2": 6, "optB88-vdW": 6, "RPBE": 6}}, "values": [{"quantity": "the energy of adding the first molecule", "eV": {"r²SCAN+rVV10": -3.98, "rev-vdW-DF2": -3.7, "optB88-vdW": -3.73, "RPBE": -2.46}, "agreement": "The slab's 3 methods with dispersion agree on the sign, and span 0.28 eV, or 7% of r²SCAN+rVV10's value. RPBE, without dispersion, has the same sign as r²SCAN+rVV10."}, {"quantity": "the mean energy of adding a molecule, up to the full layer", "eV": {"r²SCAN+rVV10": -3.57, "rev-vdW-DF2": -3.28, "optB88-vdW": -3.33, "RPBE": -1.98}, "agreement": "The slab's 3 methods with dispersion agree on the sign, and span 0.29 eV, or 8% of r²SCAN+rVV10's value. RPBE, without dispersion, has the same sign as r²SCAN+rVV10."}], "notes": ["On a 3×3 mesh of k-points, r²SCAN+rVV10 moves the first molecule's energy by -0.01 eV (0%).", "On a 3×3 mesh of k-points, r²SCAN+rVV10 moves the full layer's mean energy by +0.01 eV (0%)."], "structure": {"about": "The full layer as r²SCAN+rVV10 relaxed it, in Å, without the hydrogens on carbon. The vacuum lies along +z.", "cell_in_the_plane": [[12.96, 0.0], [-6.1, 11.86]], "molecules": ["C 1.16 9.66 15.66; C 0.64 9.58 14.25; O -0.37 8.62 14.14; O 4.97 9.78 13.88", "C 8.36 8.84 15.76; C 8.14 8.62 14.30; O 7.16 7.64 14.10; O 9.11 2.73 13.89", "C 5.19 3.25 15.25; C 4.59 2.46 14.12; O 3.24 2.15 14.31; O -0.26 4.37 13.90", "C 6.84 13.68 15.65; C 6.36 13.43 14.25; O 5.41 12.45 14.18; O 4.50 7.09 13.81", "C 10.99 6.50 15.65; C 10.52 6.40 14.23; O 9.44 5.50 14.14; O 1.84 6.56 13.84", "C -1.52 11.68 15.68; C -2.03 11.27 14.32; O -3.41 11.14 14.36; O 8.70 0.01 13.85"], "atoms_of_the_face_that_they_are_bonded_to": "Mo 6.05 6.45 12.67; Mo 4.21 11.30 12.76; Mo 3.88 8.65 12.63; Mo 3.38 5.92 12.64; Mo 7.96 1.56 12.70; Mo 1.47 10.72 12.63; Mo 1.20 8.09 12.61; Mo 0.78 5.43 12.55; Mo 5.74 3.82 12.61; Mo 5.38 1.10 12.66; Mo -1.09 10.28 12.75; Mo -1.53 7.59 12.63; Mo -1.83 4.94 12.67; Mo 3.07 3.29 12.58; Mo 2.69 0.64 12.76; Mo -3.91 9.82 12.75; Mo 8.82 7.09 12.73; Mo 8.43 4.24 12.68; Mo 0.27 2.80 12.71; Mo 0.02 0.14 12.57; Mo 6.58 9.28 12.69; Mo 10.68 2.20 12.69"}, "notes_on_the_results": {"doubts": ["A lone molecule's first product reacted further as DFT relaxed it, and the layer is of what it became. In a crowded layer that might not happen."]}, "run_times": ["search for a layer's packing with the learned potential PET-MAD and D3(BJ), 9 runs (95 to 151 atoms): 208 to 632 s each on 32 vCPUs (AMD EPYC, Intel Xeon).", "r²SCAN+rVV10 relaxation, with the learned potential PET-MAD choosing the steps, 3 runs (88 to 123 atoms): 86 to 320 s each on 16 vCPUs (AMD EPYC).", "r²SCAN+rVV10 single point, with a search for lower electronic states, 12 runs (88 to 144 atoms): 847 to 1,824 s each on 16 vCPUs (AMD EPYC, Intel Xeon).", "anneals by molecular dynamics, and relaxations with a learned potential, and not DFT, 8 runs (95 to 144 atoms): 96 to 140 s each on one shared H100.", "r²SCAN+rVV10 start of a relaxation, with the learned potential PET-MAD choosing the steps, 40 runs (95 to 144 atoms): 166 to 616 s each on 16 vCPUs (AMD EPYC).", "r²SCAN+rVV10 relaxation of a molecule in the DFT code, with the learned potential PET-MAD choosing the steps, 2 runs (2 to 8 atoms): 11 to 28 s each on 8 vCPUs (AMD EPYC).", "r²SCAN+rVV10 single point of a molecule in the DFT code, with a search for lower electronic states, 2 runs (2 to 8 atoms): 20 to 28 s each on 8 vCPUs (AMD EPYC).", "search for a layer's weakest molecule with the learned potential PET-MAD and D3(BJ) (130 atoms): 65 s on 16 vCPUs (AMD EPYC).", "rev-vdW-DF2 single point, with a search for lower electronic states, 9 runs (88 to 137 atoms): 563 to 866 s each on 16 vCPUs (AMD EPYC, Intel Xeon).", "optB88-vdW single point, with a search for lower electronic states, 9 runs (88 to 137 atoms): 440 to 938 s each on 16 vCPUs (AMD EPYC).", "RPBE single point, with a search for lower electronic states, 9 runs (88 to 137 atoms): 636 to 918 s each on 16 vCPUs (AMD EPYC).", "rev-vdW-DF2 single point of a molecule in the DFT code, with a search for lower electronic states, 2 runs (2 to 8 atoms): 15 to 18 s each on 8 vCPUs (AMD EPYC).", "optB88-vdW single point of a molecule in the DFT code, with a search for lower electronic states, 2 runs (2 to 8 atoms): 16 s each on 8 vCPUs (AMD EPYC).", "RPBE single point of a molecule in the DFT code, with a search for lower electronic states, 2 runs (2 to 8 atoms): 9 to 12 s each on 8 vCPUs (AMD EPYC).", "r²SCAN+rVV10 single point, with a search for lower electronic states, 2 runs (95 to 130 atoms): 737 to 2,704 s each on 32 vCPUs (AMD EPYC, Intel Xeon)."]}